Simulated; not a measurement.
{"formula": "V2P5O16", "space_group": "P2/c", "property": "phonon spectrum", "method": {"name": "harmonic phonons by finite displacements in r²SCAN+U", "program": "Our DFT code for the forces and phonopy 4.13 for the interpolation, with our own scripts for the force constants and sums", "known_error": "In our tests of r²SCAN, 11 of 136 crystals with a measured structure had an imaginary mode, and in 7 crystals whose lowest mode was at 20i to 73i cm⁻¹, VASP's lay within 9 cm⁻¹ of it."}, "notes": ["The force constants are from frozen waves at 8 distinct wavevectors, on a superlattice that is at least 10 Å across.", "The electrons are smeared by 0.15 eV, which weakens any anomaly that comes from the Fermi surface.", "The zone's boundary is listed only where a wave doubles the cell.", "r²SCAN can invent an imaginary mode in a magnetic metal: in our test it gave a stable ferromagnet (hcp Co) a large one, in two programs.", "The k-points can move a metal's low modes far: in our tests a denser mesh raised one by half in one metal, and made a large imaginary one real in another.", "The spectrum is that of this magnetic state, and weak moments that the real metal lacks could hide an instability.", "The dispersion's lines are in the reciprocal axes of the conventional cell, and run from Γ up to the wave that doubles the primitive cell. A point with * is interpolated, which is least sure for the lowest branches, and can make a real mode imaginary. Only the lowest and the highest modes are listed, and … stands for the rest.", "A negative frequency is an imaginary one.", "Wavevectors q are in the reciprocal axes of the conventional cell.", "The remaining notes are on the crystal's structure and ground state.", "r²SCAN+U can choose the wrong magnetic order, or give one to a crystal that really has none."], "caution": "Some of these results are doubtful; see the notes after them.", "structure": {"cell": {"a": 5.04, "b": 6.721, "c": 18.832, "beta": 89.97}, "sites": [["V", "4g", 0.2464, 0.1802, 0.4063], ["P", "2e", 0, 0.2664, 0.25], ["P", "4g", 0.2471, 0.1251, 0.5765], ["P", "4g", 0.2604, 0.4622, 0.1304], ["O", "4g", 0.0349, 0.0439, 0.9263], ["O", "4g", 0.0643, 0.3619, 0.0831], ["O", "4g", 0.1518, 0.1512, 0.3039], ["O", "4g", 0.2005, 0.4151, 0.212], ["O", "4g", 0.2232, 0.3066, 0.6321], ["O", "4g", 0.3379, 0.2109, 0.5066], ["O", "4g", 0.4379, 0.0173, 0.1114], ["O", "4g", 0.452, 0.4174, 0.383]], "relaxed_in": "r²SCAN+U (U = 1 eV on V)", "starting_structure": "a calculated one from the Materials Project"}, "values": {"has_imaginary_modes": true, "most_imaginary_frequency_cm-1": -130, "most_imaginary_at": "q = (1/2, 0, 0)", "highest_frequency_cm-1": 1201, "optical_frequencies_at_gamma_cm-1": [53, 59, 64, 68, 73, 80, 93, 104, 114, 120, 124, 138, 151, 153, 158, 162, 175, 183, 184, 185, 186, 194, 200, 201, 202, 204, 205, 217, 220, 221, 227, 230, 247, 248, 252, 258, 277, 281, 293, 297, 303, 313, 319, 323, 327, 329, 332, 335, 346, 350, 352, 364, 365, 377, 377, 380, 382, 389, 390, 392, 394, 400, 404, 413, 417, 437, 442, 447, 450, 451, 453, 455, 462, 472, 499, 504, 510, 510, 517, 522, 533, 534, 542, 569, 574, 574, 576, 595, 603, 610, 617, 619, 622, 631, 631, 722, 729, 730, 739, 744, 746, 772, 775, 900, 902, 961, 963, 999, 1001, 1012, 1015, 1025, 1028, 1031, 1033, 1080, 1080, 1095, 1096, 1100, 1107, 1108, 1113, 1115, 1120, 1123, 1130, 1144, 1145, 1153, 1156, 1188, 1189, 1198, 1199], "frequencies_at_zone_boundary_cm-1": {"q = (1/2, 0, 0)": [-130, -116, -48, 52, 77, 78, 89, 117, 126, 132, 134, 134, 142, 144, 149, 154, 154, 157, 166, 176, 177, 179, 182, 188, 192, 194, 196, 212, 212, 212, 217, 218, 219, 221, 236, 248, 253, 254, 254, 261, 263, 264, 267, 270, 272, 272, 285, 302, 310, 319, 323, 333, 354, 355, 356, 360, 361, 362, 362, 368, 368, 379, 384, 396, 396, 402, 407, 414, 418, 419, 425, 438, 447, 454, 460, 461, 467, 472, 520, 522, 530, 534, 537, 544, 554, 566, 574, 578, 581, 582, 585, 597, 602, 611, 616, 621, 623, 624, 730, 731, 732, 733, 737, 737, 787, 788, 878, 881, 892, 907, 916, 933, 954, 963, 998, 1005, 1029, 1034, 1070, 1073, 1091, 1093, 1096, 1102, 1104, 1106, 1112, 1112, 1124, 1125, 1148, 1149, 1151, 1151, 1151, 1152, 1201, 1201], "q = (1/2, 0, 1/2)": [-124, -124, 4, 4, 82, 82, 101, 101, 121, 121, 138, 138, 148, 148, 153, 153, 154, 154, 173, 173, 179, 179, 188, 188, 192, 192, 194, 194, 214, 214, 220, 220, 224, 224, 239, 239, 251, 251, 260, 260, 262, 262, 270, 270, 272, 272, 294, 294, 312, 312, 331, 331, 355, 355, 357, 357, 361, 361, 362, 362, 376, 376, 390, 390, 401, 401, 409, 409, 420, 420, 429, 429, 451, 451, 461, 461, 471, 471, 521, 521, 532, 532, 540, 540, 559, 559, 576, 576, 584, 584, 588, 588, 608, 608, 619, 619, 624, 624, 730, 730, 733, 733, 737, 737, 787, 787, 879, 879, 898, 898, 926, 926, 959, 959, 1001, 1001, 1032, 1032, 1071, 1071, 1092, 1092, 1100, 1100, 1105, 1105, 1112, 1112, 1124, 1124, 1149, 1149, 1151, 1151, 1151, 1151, 1201, 1201], "q = (1/2, 1/2, 0)": [28, 44, 45, 61, 76, 84, 99, 100, 116, 127, 130, 132, 136, 143, 145, 150, 156, 173, 175, 179, 180, 183, 189, 192, 199, 204, 210, 213, 220, 221, 223, 223, 229, 244, 251, 253, 254, 263, 266, 266, 266, 276, 281, 287, 292, 295, 299, 306, 308, 309, 310, 323, 323, 325, 331, 343, 344, 348, 354, 360, 362, 373, 377, 384, 391, 398, 413, 417, 427, 437, 455, 458, 461, 463, 470, 474, 478, 482, 488, 509, 510, 512, 536, 537, 545, 553, 556, 571, 582, 590, 591, 594, 598, 604, 628, 635, 636, 640, 720, 721, 723, 724, 739, 741, 787, 787, 877, 878, 892, 897, 916, 940, 963, 980, 993, 996, 1022, 1027, 1070, 1072, 1095, 1096, 1102, 1103, 1114, 1114, 1115, 1116, 1121, 1123, 1148, 1149, 1152, 1152, 1155, 1157, 1201, 1201], "q = (0, 0, 1/2)": [28, 28, 35, 35, 57, 57, 73, 73, 88, 88, 99, 99, 122, 122, 143, 143, 161, 161, 175, 175, 184, 184, 185, 185, 195, 195, 203, 203, 204, 204, 213, 213, 224, 224, 240, 240, 251, 251, 266, 266, 292, 292, 299, 299, 313, 313, 324, 324, 330, 330, 344, 344, 352, 352, 362, 362, 378, 378, 381, 381, 389, 389, 396, 396, 400, 400, 415, 415, 440, 440, 448, 448, 451, 451, 457, 457, 486, 486, 505, 505, 514, 514, 532, 532, 540, 540, 564, 564, 580, 580, 598, 598, 618, 618, 618, 618, 630, 630, 724, 724, 736, 736, 745, 745, 774, 774, 901, 901, 962, 962, 1000, 1000, 1013, 1013, 1026, 1026, 1032, 1032, 1080, 1080, 1096, 1096, 1102, 1102, 1112, 1112, 1117, 1117, 1127, 1127, 1144, 1144, 1155, 1155, 1188, 1188, 1198, 1198], "q = (1/2, 1/2, 1/2)": [34, 34, 53, 53, 80, 80, 110, 110, 118, 118, 123, 123, 138, 138, 148, 148, 174, 174, 175, 175, 183, 183, 188, 188, 200, 200, 213, 213, 216, 216, 223, 223, 240, 240, 252, 252, 256, 256, 266, 266, 270, 270, 287, 287, 296, 296, 303, 303, 308, 308, 312, 312, 325, 325, 337, 337, 347, 347, 356, 356, 368, 368, 381, 381, 394, 394, 415, 415, 432, 432, 457, 457, 463, 463, 470, 470, 481, 481, 495, 495, 517, 517, 532, 532, 550, 550, 563, 563, 587, 587, 591, 591, 601, 601, 631, 631, 638, 638, 720, 720, 724, 724, 740, 740, 787, 787, 878, 878, 893, 893, 927, 927, 973, 973, 995, 995, 1025, 1025, 1072, 1072, 1095, 1095, 1102, 1102, 1114, 1114, 1116, 1116, 1122, 1122, 1149, 1149, 1151, 1151, 1156, 1156, 1201, 1201], "q = (0, 1/2, 1/2)": [48, 48, 76, 76, 91, 91, 102, 102, 106, 106, 119, 119, 129, 129, 148, 148, 159, 159, 162, 162, 170, 170, 188, 188, 195, 195, 202, 202, 214, 214, 216, 216, 226, 226, 241, 241, 248, 248, 260, 260, 270, 270, 280, 280, 292, 292, 305, 305, 310, 310, 323, 323, 343, 343, 355, 355, 365, 365, 373, 373, 387, 387, 406, 406, 414, 414, 422, 422, 446, 446, 455, 455, 463, 463, 468, 468, 482, 482, 520, 520, 533, 533, 538, 538, 567, 567, 575, 575, 584, 584, 593, 593, 602, 602, 606, 606, 620, 620, 723, 723, 733, 733, 747, 747, 773, 773, 906, 906, 912, 912, 952, 952, 1024, 1024, 1036, 1036, 1038, 1038, 1081, 1081, 1093, 1093, 1103, 1103, 1113, 1113, 1116, 1116, 1123, 1123, 1145, 1145, 1158, 1158, 1181, 1181, 1198, 1198], "q = (0, 1/2, 0)": [51, 62, 65, 68, 86, 100, 100, 100, 110, 113, 114, 118, 124, 128, 144, 149, 154, 159, 163, 164, 173, 178, 185, 189, 195, 201, 202, 204, 205, 213, 214, 215, 221, 235, 241, 242, 247, 247, 259, 262, 268, 274, 280, 286, 288, 292, 300, 308, 308, 310, 320, 329, 343, 343, 352, 357, 364, 367, 373, 373, 384, 391, 400, 411, 413, 416, 421, 423, 445, 446, 452, 458, 462, 465, 466, 470, 476, 485, 520, 520, 530, 535, 537, 541, 566, 566, 578, 579, 581, 584, 588, 590, 603, 603, 606, 609, 619, 621, 721, 728, 728, 734, 747, 748, 772, 775, 905, 906, 910, 917, 944, 958, 1022, 1026, 1035, 1036, 1038, 1038, 1080, 1081, 1092, 1095, 1100, 1107, 1110, 1115, 1116, 1117, 1121, 1124, 1145, 1146, 1157, 1159, 1181, 1181, 1197, 1199]}, "dispersion_cm-1": {"(ζ, 0, 0)": {"ζ = 0": [0, 0, 0, 53, 59, 64, 68, 73, 80, 93, 104, 114, 120, 124, 138, 151, 153, "…", 1156, 1188, 1189, 1198, 1199], "ζ = 1/4*": [-64, -57, 18, 39, 64, 66, 87, 100, 104, 106, 110, 113, 130, 139, 145, "…", 1155, 1177, 1179, 1200, 1200], "ζ = 1/2": [-130, -116, -48, 52, 77, 78, 89, 117, 126, 132, 134, 134, 142, 144, 149, "…", 1151, 1151, 1151, 1152, 1201, 1201]}, "(0, ζ, 0)": {"ζ = 0": [0, 0, 0, 53, 59, 64, 68, 73, 80, 93, 104, 114, 120, 124, 138, 151, 153, "…", 1156, 1188, 1189, 1198, 1199], "ζ = 1/4*": [37, 41, 47, 66, 76, 81, 83, 85, 92, 101, 113, 115, 126, 131, 146, "…", 1158, 1184, 1185, 1198, 1199], "ζ = 1/2": [51, 62, 65, 68, 86, 100, 100, 100, 110, 113, 114, 118, 125, 128, 144, 149, "…", 1159, 1181, 1181, 1197, 1199]}, "(0, 0, ζ)": {"ζ = 0": [0, 0, 0, 53, 59, 64, 68, 73, 80, 93, 104, 114, 120, 124, 138, 151, 153, "…", 1156, 1188, 1189, 1198, 1199], "ζ = 1/4*": [14, 17, 30, 43, 51, 66, 72, 77, 80, 92, 102, 104, 122, 123, 139, "…", 1155, 1188, 1189, 1198, 1199], "ζ = 1/2": [29, 29, 35, 35, 57, 57, 73, 73, 88, 88, 99, 99, 122, 122, 143, 143, 161, 161, 175, 175, 184, 184, 185, 185, 195, 195, 203, 203, 204, 204, "…", 1127, 1127, 1144, 1144, 1155, 1155, 1188, 1188, 1198, 1198]}}, "density_of_states": {"bin_width_cm-1": 100, "percent_of_modes": [5, 13, 14, 14, 10, 10, 4, 6, 1, 4, 6, 10, 1], "percent_imaginary": 1.2}, "mean_frequency_cm-1": null, "zero_point_energy_meV_per_atom": null, "vibrational_entropy_J_per_K_mol_atoms": null, "isochoric_heat_capacity_J_per_K_mol_atoms": null}, "ground_state": {"method": "r²SCAN+U", "program": "our DFT code", "energy_above_hull_meV_per_atom": 3, "magnetic_order": "ferromagnetic", "kind_of_order_is_decided_in_this_method": false}, "notes_on_the_results": {"notes": ["The imaginary modes weren't calculated again with more k-points, although too few can make one where the bands are steep.", "There are imaginary modes at 2 of the 8 wavevectors that were calculated. The lowest calculated mode is 130i cm⁻¹ at q = (1/2, 0, 0). It has 88% of its kinetic energy on O. O moves furthest. So the crystal, as calculated, would distort at 0 K, unless zero-point motion prevents it. Heat can make such a structure stable, which harmonic phonons can't show.", "The sums over the modes don't count as values, since they need every mode to be real. With every imaginary mode, which is 1.2% of all, taken as a real one of the same size, the sums over the zone give a mean frequency of 524 cm⁻¹, a zero-point energy of 97.5 meV per atom, and at 298 K an entropy of 15.1 and a heat capacity of 15.5 J/(K·mol of atoms). The lowest gap in the spectrum runs from 640 to 719 cm⁻¹.", "It's calculated as a metal, without LO–TO splitting, so if the real crystal has a gap, the top of each band of modes may be too low.", "The forces are those of its calculated ferromagnetic order at 0 K.", "The remaining notes are on the crystal's structure and ground state.", "The magnetic order is undecided, since the lowest states are too close to rank with confidence.", "The ground state's Fermi level lies about 0.9 eV above a gap of about 1.2 eV, with 6 electrons between them for every 46 atoms, and about 0.2 eV below a gap of about 0.7 eV, with 2 holes between them for every 46 atoms.", "The crystal comes out as a metal with its U, which suits insulators: a U favours moments, and an order of charges or orbitals that would open a gap can be missed."]}, "run_times": {"this_property": ["Our DFT code, r²SCAN+U single point, 316 runs (spin-polarised): from 97 s (46 atoms, 96 k-points) to 22 min (92 atoms, 48 k-points) on 16 vCPUs, summing to 40 h.", "phonopy, phonon spectrum and thermal properties from given force constants (46 atoms): 6 s on 4 vCPUs (Intel Xeon).", "phonopy, phonon density of states from given force constants (46 atoms): 2 s on 4 vCPUs (Intel Xeon).", "phonopy, phonon dispersion from given force constants (46 atoms): 2 s on 4 vCPUs (Intel Xeon).", "Together these used 636 vCPU-hours."]}}